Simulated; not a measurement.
{"formula": "YB6", "space_group": "Pm-3m", "property": "optical response and colour of a metal", "method": {"name": "r²SCAN", "program": "dft", "known_error": "In our tests on 21 metals, its reflectance near 633 nm missed the measured one by 4 percentage points in the median, but by 19 to 28 in copper, TiN and AuAl₂, and in an earlier test by 38 in VN."}, "notes": ["The spectrum is that of independent particles, without local fields or spin–orbit coupling. The free electrons' damping isn't calculated, but taken as 0.1 eV. The transitions between bands are smeared by 0.1 eV, and their lifetimes, which would smooth peaks and dips, are left out.", "A reflectance is a flat surface's at normal incidence, and the colour is that of its mirror reflection in daylight. They and ε are means over polarisations. The film is free-standing and has that mean ε, and the sunlight is AM1.5G. The sphere is far smaller than the wavelength, and a value for a range is a mean over photon energy. The dip is the lowest clear local minimum from 390 to 750 nm, and its place is only rough.", "The lowest plasmon is taken as the first energy at which ε₁ rises through zero with an ε₂ under 2, or under 5 if that zero is sharp. The strongest peak of energy loss can lie far higher."], "values": {"unscreened_plasma_energy_of_free_electrons_eV": 5.88, "lowest_plasmon_eV": 1.9, "interband_onset_eV": null, "width_of_clear_window_above_plasmon_eV": 0.21, "reflectance_percent": {"450 nm": 27, "550 nm": 15, "633 nm": 6, "650 nm": 15}, "permittivity_at_633_nm": {"ε1": 0.83, "ε2": 1.0}, "dip_in_reflectance": {"wavelength_nm": 620, "reflectance_percent": 5}, "interband_ε2": {"0.5 eV": 5.4, "0.75 eV": 1.6, "1 eV": 0.63, "1.25 eV": 0.38, "1.5 eV": 0.42, "2 eV": 0.66, "3 eV": 6.1, "5 eV": 7.7}, "colour_CIELAB": {"L*": 44, "a*": -3, "b*": -23, "C*": 23}, "sunlight_absorbed_by_an_opaque_piece_percent": 42, "daylight_through_a_10_nm_film_percent": 79, "absorption_of_a_small_sphere_in_water_um2_per_um3": {"400 to 700 nm": 11, "700 to 1350 nm": 27}, "mean_interband_ε2_from_800_to_2500_nm": 1.2}, "measured": ["The measured plasma energy is 5.2 eV, by optical spectroscopy, on a single crystal (quoted by Lortz et al., arXiv:cond-mat/0510572, 2005).", "Measured: plasma energy 5.2 eV (single crystal, optical spectroscopy)."], "structure": {"cell": {"a": 4.089}, "sites": [["Y", "1a", 0, 0, 0], ["B", "6f", 0.1989, 0.5, 0.5]], "relaxed_in": "r²SCAN", "starting_structure": "a calculated one from the Materials Project"}, "ground_state": {"method": "r²SCAN", "program": "dft", "energy_above_hull_meV_per_atom": 13, "magnetic_order": "none"}, "notes_on_the_results": {"notes": ["With the transitions between bands, the lowest plasmon lies at 1.90 eV, where the mean ε₁ rises through zero and ε₂, with the free electrons' part, is 1.0.", "Up to 8 eV, the mean ε₂ of the transitions between bands has a local peak of 9.9 at 3.4 eV. It is already over 1 at 0.3 eV, the lowest energy that is looked at, so no onset is given. But it falls under 1 higher up. Counting only energies below 5 eV, it stays there longest from 0.87 eV, and that stretch ends at 2.11 eV. It stays under 1 from the plasmon up to 2.11 eV, which is a clear window of 0.21 eV.", "Between 0.5 and 5 eV, a small sphere of it in water absorbs with its most prominent peak at 1.69 eV, where its cross-section for each volume is 153 μm² per μm³ and ε is −3.4 + 1.2i. The sphere's plasmon needs ε₁ near −3.5 and a small ε₂."]}, "run_times": {"this_property": ["r²SCAN single point with independent-particle optics (7 atoms, 864 k-points, 29 empty bands): 80 s on 4 vCPUs (Intel Xeon)."]}}